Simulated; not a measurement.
{"formula": "Ti2Ru", "space_group": "Cmcm", "property": "Bader charges", "method": {"name": "r²SCAN, with Bader's analysis of the density", "program": "our DFT code", "known_error": "In our tests on over 100 crystals, our DFT code's and VASP's mean charges of an element differed by 0.01 e in the median, and by about 0.3 e at most, in perchlorates, where our DFT code's match a calculation with all the electrons."}, "notes": ["Sites are numbered by element in the order of the structure's list, and are given only where an element's atoms differ by 0.05 e or more.", "A Bader charge is not an oxidation state: in a salt it's usually smaller, and in an alloy it also counts how the atoms share the space.", "Our own script averages the atoms' charges, and gives any maximum of the density on a bond between two like atoms of a non-metal or metalloid to those atoms.", "Electrons between the atoms, as in an electride, count as an atom's unless the density has a maximum there."], "values": {"mean_charges_e": {"Ti": 0.93, "Ru": -1.87}, "charges_of_unlike_sites_e": {"Ti1": 1.21, "Ti2": 0.66}, "mean_basin_volumes_Å3": {"Ti": 11.7, "Ru": 22.1}}, "structure": {"cell": {"a": 3.091, "b": 13.306, "c": 4.43}, "sites": [["Ti", "4c", 0, 0.08, 0.25], ["Ti", "4c", 0, 0.7637, 0.25], ["Ru", "4c", 0, 0.4191, 0.25]], "relaxed_in": "r²SCAN", "starting_structure": "a calculated one from the Open Quantum Materials Database"}, "ground_state": {"method": "r²SCAN", "program": "our DFT code", "energy_above_hull_meV_per_atom": 1, "magnetic_order": "none"}, "run_times": {"this_property": ["Our DFT code, r²SCAN single point with Bader charges (6 atoms, 972 k-points): 22 s on 4 vCPUs (AMD EPYC)."]}}